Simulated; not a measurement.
{"formula": "GaNbO4", "space_group": "C2/m", "property": "point defect", "of": {"defect": "interstitial Ga"}, "method": {"name": "HSE06 supercell at one k-point, with the atoms held where r²SCAN left them after a search in PBEsol, and corrected for its size", "program": "VASP 6.6.1, with our DFT code for the band gap and the permittivities, and pydefect 0.10.1 for the correction", "known_error": "This sort of defect wasn't checked systematically, but donors' levels deeper than 0.1 eV were 0.3 eV from measured ones on average, and anion vacancies' 0.5 eV."}, "notes": ["Charges from +3 to −1 were calculated, in a supercell of 72 atoms whose images lie 9.5 Å apart. There, at one mean-value k-point, away from Γ, VASP relaxed nine defect structures with PBEsol, and then, with r²SCAN, the best at each charge that the defect held. A relaxation stops, often at its first step in the second functional, once it is predicted to gain under 4 meV more in the first or 8 meV in the second, and that gain is counted. One that runs out of steps may have up to 50 meV left. The size correction (after Kumagai and Oba) uses a static permittivity of 11.7 to 18.9 by axis.", "Only its likeliest places were calculated, so a lower one may have been missed. Only the nearest neighbours are listed, so longer bonds may be left out.", "In such a compound of Nb, HSE06's gap may be too wide as well as too narrow, and the levels' depths err with it.", "The remaining notes are on the crystal's structure and ground state.", "In a wide-gap oxide of Ti, V, Nb, Ta, Mo or W, the gap in r²SCAN is typically 0 to 15% below the measured edge of absorption, by our tests."], "structure": {"cell": {"a": 12.491, "b": 3.795, "c": 6.622, "beta": 107.9}, "sites": [["Ga", "4i", 0.1976, 0, 0.316], ["Nb", "4i", 0.1035, 0, 0.7323], ["O", "4i", 0.0543, 0, 0.3649], ["O", "4i", 0.1379, 0, 0.0162], ["O", "4i", 0.259, 0, 0.6454], ["O", "4i", 0.3621, 0, 0.2979]], "relaxed_in": "r²SCAN", "starting_structure": "a measured one from the Crystallography Open Database"}, "values": {"host_band_gap_eV": 5.12, "stable_charges": [3, 1, -1], "further_charges_may_be_stable": true, "transition_levels": [{"charges": "+3/+1", "above_valence_band_eV": 2.82, "below_conduction_band_eV": 2.3}, {"charges": "+1/-1", "above_valence_band_eV": 4.62, "below_conduction_band_eV": 0.5}]}, "ground_state": {"method": "r²SCAN", "program": "our DFT code", "energy_above_hull_meV_per_atom": 0, "magnetic_order": "none"}, "notes_on_the_results": {"notes": ["VASP then ran HSE06 on five of the defect's structures and on the perfect cell, with the atoms held. Those are the states that were stable in r²SCAN or might become so, and the hybrid hasn't tested any other charge. The valence-band top is the perfect cell's highest level, moved by r²SCAN's step from its k-point to the true top, and the gap of 5.1 eV is HSE06's by our DFT code.", "As the Fermi level rises through the gap, the defect's charge goes from +3 to +1, then −1. (+3/+1) lies 2.82 eV above the valence-band top and 2.30 eV below the conduction-band bottom. It takes more than one electron at once (negative U), and there the charge +2 lies 0.56 eV higher. (+1/−1) lies 4.62 eV above the valence-band top and 0.50 eV below the conduction-band bottom. It takes more than one electron at once, but there the charge 0 lies 0.08 eV higher, so near that a negative U isn't shown.", "Counting from the valence-band top, the study from r²SCAN's energies, in the same gap, has (+3/+1) at 2.84 eV; (+1/−1) at 4.44 eV.", "At a charge of +3, it has 4 O at 1.97 Å. At a charge of +1, it has 8 O at 2.45 to 2.98 Å. At a charge of −1, it has 4 O at 2.56 Å and 4 Nb at 3.08 Å.", "The remaining notes are on the crystal's structure and ground state.", "The crystal's relaxation began in space group C2 with 12 atoms in the primitive cell, and ended within 0.03 Å of the higher symmetry of space group C2/m."]}, "run_times": {"this_property": ["Our DFT code, r²SCAN single point (12 atoms, 72 k-points): 6 s on 4 vCPUs (AMD EPYC).", "Our DFT code, HSE06 single point with band energies (12 atoms, 36 k-points, bands at 6 k-points): 44 s on 16 vCPUs (AMD EPYC).", "Our DFT code, r²SCAN single point with band energies (12 atoms, 135 k-points, bands at 4 k-points): 9 s on 4 vCPUs (AMD EPYC).", "Our DFT code, r²SCAN DFPT Γ-point phonons, permittivity and Born charges with their ground state (12 atoms, 72 k-points, further k-points of its own for the field's response): 23 s on 16 vCPUs (AMD EPYC).", "pydefect, finite-size charge corrections, 15 runs: 2 to 4 s each on 4 vCPUs, summing to 39 s.", "Its runs, timed or not, include those on the perfect crystal, and the semilocal search for the defect's structures."]}}